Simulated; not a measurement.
{"formula": "Y3In4", "space_group": "R-3", "property": "electric field gradients and quadrupole couplings", "method": {"name": "r²SCAN", "program": "dft", "known_error": "In our tests on 74 crystals, 83 quadrupole couplings of various elements lay typically 10% from the measured ones, and within 25% four times in five, though small ones can be far off."}, "notes": ["The gradients are for atoms at rest. Vzz is the tensor's principal value of largest size. A coupling is the size of eQVzz/h, for the isotope's tabulated quadrupole moment Q (Stone, IAEA, INDC(NDS)-0833, 2021). A site's number counts its element's sites in the structure's order.", "Spin–orbit coupling is left out, which can move the gradients at and beside In. In our tests it moved some heavy elements' by next to nothing, and Bi's in Bi₂Se₃ by over half."], "caution": "Some of these results are doubtful; see the notes after them.", "structure": {"cell": {"a": 14.089, "c": 6.397}, "sites": [["Y", "18f", 0.0478, 0.215, 0.2294], ["In", "3a", 0, 0, 0], ["In", "3b", 0, 0, 0.5], ["In", "18f", 0.0564, 0.2651, 0.707]], "relaxed_in": "r²SCAN", "starting_structure": "a calculated one from the Alexandria database"}, "values": {"sites": {"Y": {"Vzz_1e21_V_per_m2": -2.55, "asymmetry": 0.88}, "In1": {"Vzz_1e21_V_per_m2": 7.66, "asymmetry": 0.0, "Vzz_axis": "along c (towards a neighbouring In)", "isotope": "115In", "quadrupole_coupling_size_MHz": 143, "highest_NQR_line_MHz": 23.8}, "In2": {"Vzz_1e21_V_per_m2": -5.25, "asymmetry": 0.0, "Vzz_axis": "along c (towards a neighbouring In)", "isotope": "115In", "quadrupole_coupling_size_MHz": 98.0, "highest_NQR_line_MHz": 16.3}, "In3": {"Vzz_1e21_V_per_m2": 3.64, "asymmetry": 0.43, "Vzz_axis": "at 83° to its shortest bond (to Y)", "isotope": "115In", "quadrupole_coupling_size_MHz": 68.0, "highest_NQR_line_MHz": 11.2}}}, "ground_state": {"method": "r²SCAN", "program": "dft", "energy_above_hull_meV_per_atom": 37, "magnetic_order": "none"}, "notes_on_the_results": {"notes": ["By Löwdin's projections, In1's p orbital along the axis of Vzz holds 0.67 electrons, and the two across it 0.81 each on average; In2's p orbital along the axis of Vzz holds 0.68 electrons, and the two across it 0.65 each on average; In3's p orbital along the axis of Vzz holds 0.72 electrons, and the two across it 0.78 each on average. These counts move charge from anions to cations, so they compare only between sites with like neighbours, and to about 0.03 electron. In our tests an imbalance of under 0.2 electron followed the gradient poorly.", "At Y, a coarser mesh of k-points may change the gradient by up to a quarter, or by 0.04 × 10²¹ V/m² where it is small.", "Where the asymmetry is near 1, Vzz's sign and axis say little."]}, "run_times": {"this_property": ["r²SCAN single point with electric field gradients, 2 runs (14 atoms): 18 s (288 k-points) and 23 s (640 k-points) on 16 vCPUs (AMD EPYC).", "r²SCAN single point (14 atoms, 288 k-points): 19 s on 16 vCPUs (AMD EPYC).", "Together these used 16 vCPU-minutes."]}}